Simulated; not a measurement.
{"formula": "Pt12In3Bi", "space_group": "P4/mmm", "property": "band gap", "method": {"name": "HSE06, without phonons or spin–orbit coupling", "program": "dft", "known_error": "In our tests HSE06 closed several narrow gaps, of up to 0.3 eV, and an optical one of 0.75 eV. A zero can also be false where the real crystal has a lower symmetry."}, "values": {"band_gap_eV": 0.0, "band_gap_with_spin_orbit_eV": null}, "structure": {"cell": {"a": 4.037, "c": 16.201}, "sites": [["Pt", "1a", 0, 0, 0], ["Pt", "1b", 0, 0, 0.5], ["Pt", "2g", 0, 0, 0.2467], ["Pt", "4i", 0, 0.5, 0.1227], ["Pt", "4i", 0, 0.5, 0.3682], ["In", "1c", 0.5, 0.5, 0], ["In", "2h", 0.5, 0.5, 0.2435], ["Bi", "1d", 0.5, 0.5, 0.5]], "relaxed_in": "r²SCAN", "starting_structure": "a calculated one from the Alexandria database"}, "ground_state": {"method": "r²SCAN", "program": "dft", "energy_above_hull_meV_per_atom": 15, "band_gap_eV": 0.0, "band_gap_with_spin_orbit_eV": 0.0, "magnetic_order": "none"}, "notes_on_the_results": {"notes": ["HSE06 with spin–orbit coupling wasn't run, since so plain a metal would have no gap with it either."]}, "run_times": {"this_property": ["HSE06 single point with band energies (16 atoms, 98 k-points, bands at 7 k-points): 77 s on 16 vCPUs (Intel Xeon)."]}}